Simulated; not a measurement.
{"formula": "Na2ZnSi3O8", "space_group": "P2_1", "property": "spin–orbit splittings at the band edges", "method": {"name": "r²SCAN with spin–orbit coupling", "program": "dft", "known_error": "In our tests on 11 semiconductors with no atom heavier than tellurium, r²SCAN's split-off energies were typically 5% under the measured ones (in Carrier and Wei, arXiv:cond-mat/0403409), while its gaps are usually too narrow, and its spin splittings have had only one test against measurement (Sakano et al., arXiv:1205.3005)."}, "notes": ["The bands, and so the gap, were made self-consistent with spin–orbit coupling, with no atom moved.", "The remaining notes are on the crystal's structure and ground state.", "The gap in r²SCAN is typically 20 to 30% too narrow, by our tests."], "structure": {"cell": {"a": 6.39, "b": 8.585, "c": 6.645, "beta": 103.78}, "sites": [["Na", "2a", 0.0895, 0, 0.4703], ["Na", "2a", 0.3309, 0.4392, 0.2181], ["Zn", "2a", 0.4662, 0.6284, 0.6056], ["Si", "2a", 0.0898, 0.1351, 0.9877], ["Si", "2a", 0.2528, 0.8174, 0.8956], ["Si", "2a", 0.3512, 0.3004, 0.7329], ["O", "2a", 0.0788, 0.9603, 0.8857], ["O", "2a", 0.1311, 0.2592, 0.8143], ["O", "2a", 0.1579, 0.6646, 0.9921], ["O", "2a", 0.2499, 0.1509, 0.2082], ["O", "2a", 0.2852, 0.7932, 0.6677], ["O", "2a", 0.2918, 0.4407, 0.5695], ["O", "2a", 0.4348, 0.1433, 0.6493], ["O", "2a", 0.4785, 0.8652, 0.0553]], "relaxed_in": "r²SCAN", "starting_structure": "a measured one from the Crystallography Open Database"}, "values": {"r²SCAN_gap_without_the_coupling_eV": 4.69, "r²SCAN_gap_with_the_coupling_eV": 4.69, "valence_top_at": "Γ", "conduction_bottom_at": "Γ", "valence_spin_splitting_meV": 0, "valence_spin_splitting_coefficient_α_eV_Å": "under 0.05", "conduction_spin_splitting_meV": 0, "conduction_spin_splitting_coefficient_α_eV_Å": "under 0.05"}, "ground_state": {"method": "r²SCAN", "program": "dft", "energy_above_hull_meV_per_atom": 0, "magnetic_order": "none"}, "notes_on_the_results": {"notes": ["Without the coupling, neither edge is a threefold level that lies clear of the other bands, so no split-off energy is given.", "Spins at the valence edge: the band's two branches lie within 1 meV of each other. Near Γ they have no splitting that is linear in k, or one with a coefficient under 0.05 eV Å. The fit gives about 0.018, which is too small to be resolved here.", "Spins at the conduction edge: the band's two branches lie within 1 meV of each other. Near Γ they have no splitting that is linear in k, or one with a coefficient under 0.05 eV Å."]}, "run_times": {"this_property": ["r²SCAN+SOC single point with band energies (28 atoms, 36 k-points, with a search for the band edges over many further k-points): 1.7 min on 16 vCPUs (AMD EPYC)."]}}